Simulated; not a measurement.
{"formula": "CuBi", "space_group": "Pmma", "property": "plasma frequency and Fermi velocity", "method": {"name": "r²SCAN+rVV10", "program": "The DFT code and BoltzTraP2 26.3.1", "known_error": "In our tests on 28 metals, its plasma frequencies missed the measured ones by 13% in the median and were mostly too high, most of all in the magnets Fe and FeSn, at 1.7 and 2.6 times the measured."}, "notes": ["BoltzTraP2 interpolated the bands from 3536 irreducible k-points. The sums over the Fermi surface are at 300 K, without spin–orbit coupling. The plasma frequency is Drude's, unscreened. All electrons are taken to have one mean free path λ, which isn't calculated. Correlations that make electrons heavier are left out.", "The remaining notes are on the crystal's structure and ground state.", "The measured crystal that matches it was made under high pressure, and may be only metastable at normal pressure."], "caution": "The crystal's structure or ground state is in some doubt; see the notes after the results.", "structure": {"cell": {"a": 5.12, "b": 4.217, "c": 8.024}, "sites": [["Cu", "2a", 0, 0, 0], ["Cu", "2f", 0.25, 0.5, 0.0784], ["Bi", "2e", 0.25, 0, 0.3115], ["Bi", "2f", 0.25, 0.5, 0.7459]], "relaxed_in": "r²SCAN+rVV10", "starting_structure": "a measured one from the Crystallography Open Database"}, "values": {"plasma_frequency_eV": 4.86, "rms_fermi_velocity_1e5_m_per_s": 8.4, "resistivity_times_mean_free_path_1e-16_ohm_m2": 19.1, "lowest_plasma_frequency_eV": 2.08, "highest_plasma_frequency_eV": 6.15, "resistivity_times_mean_free_path_along_best_axis_1e-16_ohm_m2": 12.4, "resistivity_times_mean_free_path_along_worst_axis_1e-16_ohm_m2": 75.0}, "ground_state": {"method": "r²SCAN+rVV10", "program": "dft", "energy_above_hull_meV_per_atom": 78, "magnetic_order": "none"}, "notes_on_the_results": {"notes": ["The plasma frequency is 6.15 eV along a, 5.36 along b and 2.08 along c, with a root mean square of 4.86.", "The resistivity times λ is 12.4 × 10⁻¹⁶ Ω m² along a, 15.8 along b and 75.0 along c, with a harmonic mean of 19.1.", "The remaining notes are on the crystal's structure and ground state.", "Learned potentials relaxed some other structures of this formula and put them higher, and DFT didn't calculate them, so one may still be lower."]}, "run_times": {"this_property": ["r²SCAN+rVV10 single point with band energies, 12 runs (8 atoms, 252 k-points): from 9 s (bands at 210 k-points) to 50 s (bands at 1,179 k-points) on 16 vCPUs (AMD EPYC), summing to 4.9 min.", "BoltzTraP2, band interpolation and Boltzmann transport, 4 runs (8 atoms): from 7 s (6 bands, 90 irreducible k-points) to 15 s (8 bands, 1,380 irreducible k-points) on 4 vCPUs (Intel Xeon), summing to 39 s.", "BoltzTraP2, band interpolation and Boltzmann transport (8 atoms, 8 bands, 3,536 irreducible k-points): 46 s on 32 vCPUs (Intel Xeon).", "Together these used 1.8 vCPU-hours."]}}